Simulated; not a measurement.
{"formula": "Ca4IrGa3", "space_group": "Pmm2", "property": "Bader charges", "method": {"name": "r²SCAN, with Bader's analysis of the density", "program": "our DFT code", "known_error": "In our tests on over 100 crystals, our DFT code's and VASP's mean charges of an element differed by 0.01 e in the median, and by about 0.3 e at most, in perchlorates, where our DFT code's match a calculation with all the electrons."}, "notes": ["Sites are numbered by element in the order of the structure's list, and are given only where an element's atoms differ by 0.05 e or more.", "A Bader charge is not an oxidation state: in a salt it's usually smaller, and in an alloy it also counts how the atoms share the space.", "Our own script averages the atoms' charges, and gives any maximum of the density on a bond between two like atoms of a non-metal or metalloid to those atoms.", "Electrons between the atoms, as in an electride, count as an atom's unless the density has a maximum there.", "The values leave out spin–orbit coupling."], "values": {"mean_charges_e": {"Ca": 1.34, "Ir": -2.01, "Ga": -1.11}, "charges_of_unlike_sites_e": {"Ga1": -0.71, "Ga2": -1.32, "Ga3": -1.31}, "mean_basin_volumes_Å3": {"Ca": 15.8, "Ir": 37.8, "Ga": 33.5}}, "structure": {"cell": {"a": 4.306, "b": 4.272, "c": 10.95}, "sites": [["Ca", "1a", 0, 0, 0], ["Ca", "1b", 0, 0.5, 0.2996], ["Ca", "1c", 0.5, 0, 0.5254], ["Ca", "1d", 0.5, 0.5, 0.7992], ["Ir", "1a", 0, 0, 0.7116], ["Ga", "1b", 0, 0.5, 0.6012], ["Ga", "1c", 0.5, 0, 0.222], ["Ga", "1d", 0.5, 0.5, 0.0899]], "relaxed_in": "r²SCAN", "starting_structure": "a calculated one from the Alexandria database"}, "ground_state": {"method": "r²SCAN", "program": "our DFT code", "energy_above_hull_meV_per_atom": 37, "magnetic_order": "none"}, "run_times": {"this_property": ["Our DFT code, r²SCAN single point with Bader charges (8 atoms, 432 k-points): 37 s on 4 vCPUs (AMD EPYC)."]}}